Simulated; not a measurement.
{"formula": "NaAg2RhF6", "space_group": "R-3", "property": "electric field gradients and quadrupole couplings", "method": {"name": "r²SCAN", "program": "dft", "known_error": "In our tests on 74 crystals, 83 quadrupole couplings of various elements lay typically 10% from the measured ones, and within 25% four times in five, though small ones can be far off."}, "notes": ["The gradients are for atoms at rest. Vzz is the tensor's principal value of largest size. A coupling is the size of eQVzz/h, for the isotope's tabulated quadrupole moment Q (Stone, IAEA, INDC(NDS)-0833, 2021).", "The remaining notes are on the crystal's structure and ground state.", "r²SCAN puts Cu's and Ag's filled d levels too high, so such a compound's gap is typically 1 to 2 eV too narrow, and can close."], "values": {"sites": {"Na": {"Vzz_1e21_V_per_m2": 0.44, "asymmetry": 0.0, "Vzz_axis": "along c", "isotope": "23Na", "quadrupole_coupling_size_MHz": 1.11, "highest_NQR_line_MHz": 0.553}, "Ag": {"Vzz_1e21_V_per_m2": 6.44, "asymmetry": 0.0}, "Rh": {"Vzz_1e21_V_per_m2": -1.6, "asymmetry": 0.0}, "F": {"Vzz_1e21_V_per_m2": 12.6, "asymmetry": 0.2}}}, "structure": {"cell": {"a": 5.836, "c": 13.632}, "sites": [["Na", "3a", 0, 0, 0], ["Ag", "6c", 0, 0, 0.2528], ["Rh", "3b", 0, 0, 0.5], ["F", "18f", 0.0271, 0.4173, 0.2476]], "relaxed_in": "r²SCAN", "starting_structure": "a calculated one from the Alexandria database"}, "ground_state": {"method": "r²SCAN", "program": "dft", "energy_above_hull_meV_per_atom": 0, "magnetic_order": "none"}, "run_times": {"this_property": ["r²SCAN single point with electric field gradients (10 atoms, 7×7×7 k-mesh): 13 s on 4 vCPUs (Intel Xeon)."]}}